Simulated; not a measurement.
{"material": "amorphous SiO₂/largely crystalline HfO₂ with an oxide layer of 50% Dy and 50% Po", "family": "dipole layers between amorphous silica and largely crystalline hafnia", "design": {"dopant": "Dy", "codopant": "Po", "share": 50}, "added_cations_1e14_per_cm2": {"Dy": 3.63, "Po": 3.63}, "method": "Learned potentials made this structure. NEP89 quenched the two films, and PET-MAD relaxed them, and then, with every mass set to 25 u, melted the middle of the stack at 5000 K, held it at 3200 K for 4.5 ps, cooled it to 1400 K in 9 ps and then to 100 K, and relaxed it. r²SCAN in our DFT code at 500 eV (PAW, Γ point, dipole correction) then relaxed it for up to 12 steps, towards 0.12 eV/Å. Atoms tagged 0 stayed where the potentials put them, and those tagged 2 moved as one body. The undoped stacks' and crystalline oxides' values were calculated beforehand in our DFT code, with the same PAW files. A threshold shift is the vacuum step of a blank, which is the same stack with a layer of HfO₂, less this stack's. The learned potential is poor for open 4f shells, so it melted Y in place of Dy, and only the DFT relaxation tells the two apart. There Dy is trivalent, with its 4f electrons held in the core, so their levels are left out of the gap.", "check_against_measurements": "This method missed its check: for six elements, differences between mean shifts were 0.32 V off, where 0.25 was allowed and predicting no change gives 0.44. That supports a large change's direction, and not its size. The other quantities are unchecked. Measured with Dy alone, in other stacks: about −0.25 V from a 1 nm cap, of which an unknown share reached the interface (Van Elshocht et al., Journal of Vacuum Science and Technology B 27, 209, 2009). No measured shift was compared for Po.", "limits": "There is no silicon channel, gate metal or fixed charge, and the layer was put at the interface by hand. The potentials have no explicit long-range electrostatics. PET-MAD's energies favour large dipoles more than r²SCAN's do, so it probably exaggerates differences between layers. The slab's free faces can set its gap. The melt's height is fixed by an assumed volume for each oxide, which the added thickness mostly repeats.", "note": "This is one small glass. Its step scatters from glass to glass by 0.6 to 1.2 V, depending on the layer, so only the mean of many is a prediction. A state's shares are as our DFT code divides it among the atoms, and another division would give other shares.", "caution": "Some of these results are doubtful; see the notes after them.", "zero_of_the_shifts": "The blank only adds HfO₂ to HfO₂, which should shift nothing, yet its vacuum step lies 0.26 ± 0.05 V from that of the stack with no layer, for an unknown cause. So the zero of these shifts is unsure by about that much, and those from the blank were mostly more negative than the measured ones.", "threshold_shift_of_all_cells_V": {"mean": -0.681, "standard_error": 0.073, "cells": 126, "mean_from_the_stack_with_no_layer": -0.402}, "r2SCAN": {"vacuum_step_hafnia_less_silica_eV": 0.043, "slab_gap_eV": 2.595, "highest_filled_state_shares": {"Si": 0.0, "O": 0.95, "Hf": 0.05, "Po": 0.0, "Dy": 0.0}, "lowest_empty_state_shares": {"Si": 0.03, "O": 0.48, "Hf": 0.02, "Po": 0.46, "Dy": 0.01}, "threshold_shift_V": -1.644, "largest_force_left_eV_per_angstrom": 0.541, "dopants": {"Dy": {"effective_coordination_number": 5.68, "oxygen_bond_angstrom": 2.278, "share_of_its_oxygens_on_Si": 0.52, "share_of_its_oxygens_on_Hf": 0.57}, "Po": {"effective_coordination_number": 3.98, "oxygen_bond_angstrom": 2.111, "share_of_its_oxygens_on_Si": 0.39, "share_of_its_oxygens_on_Hf": 0.72}}, "Si_O_Si_bridges": 39, "oxygens_on_one_Si": 18, "O_O_bonds": 0}, "structure_from_the_learned_potentials": {"cell_angstrom": [10.5, 10.5, 29.0], "elements": "Si Si Si Si O Si O O O O O O O O Si O Si O O O O Si Si O Si O Si Si O Si O Si O O Si O O Si Si O Si O O O Si O Si O O O O O O O O Si O O O Si O O O O O O Si O O O Si O O O O Hf Hf Hf O O Hf O Hf O Hf O O Hf O O Hf Hf O O Hf Hf O O Hf Hf O O O O Hf O O Hf O Hf O O Hf O O O O O O O Hf O O O O Hf Hf O O O O O Hf Hf O O O O O O O O Hf Hf O O O O Po Dy O Po Dy Dy O O Po O O Dy Po O O O O O", "tags": "1011010101001010100110011001000000101001000111001101111100101101010111101222222221111221111221211111112211122121212122121112112122111222121222221111111111111111111111", "positions_angstrom": [[5.763, 3.602, 12.192], [0.029, 0.477, 6.123], [0.918, 3.718, 15.612], [1.951, 0.448, 9.75], [0.359, 4.674, 5.484], [8.224, 2.373, 11.113], [9.82, 3.483, 7.506], [5.157, 3.806, 16.369], [0.684, 6.24, 7.693], [7.178, 1.073, 11.162], [0.181, 1.954, 5.471], [3.672, 9.9, 7.775], [10.292, 7.39, 10.053], [10.15, 7.222, 5.495], [4.389, 4.075, 9.447], [7.643, 7.976, 5.572], [10.344, 6.065, 9.07], [6.54, 6.491, 7.371], [8.519, 3.264, 5.203], [5.764, 10.252, 9.521], [10.321, 3.044, 14.621], [5.299, 6.483, 8.382], [2.772, 0.63, 7.174], [6.631, 7.331, 13.906], [0.099, 7.282, 11.686], [7.267, 3.893, 7.425], [9.726, 9.904, 8.644], [10.382, 9.094, 14.094], [4.418, 3.445, 7.874], [9.18, 8.419, 5.999], [9.658, 9.838, 5.323], [4.358, 3.107, 6.304], [4.987, 6.878, 5.292], [2.139, 1.494, 8.402], [1.687, 4.852, 11.024], [1.559, 10.446, 6.331], [5.615, 5.037, 12.927], [0.732, 6.16, 6.063], [6.57, 6.749, 5.782], [4.986, 7.894, 9.143], [3.713, 6.039, 5.955], [9.44, 8.628, 7.618], [3.912, 6.239, 7.559], [4.997, 3.203, 10.736], [4.436, 9.416, 9.114], [9.535, 5.397, 18.078], [8.556, 4.02, 8.38], [9.779, 0.637, 7.567], [0.483, 2.792, 19.813], [5.152, 9.94, 13.892], [2.232, 6.563, 5.562], [1.698, 3.786, 12.174], [5.485, 5.312, 9.461], [8.783, 8.826, 14.225], [8.297, 3.052, 9.634], [4.116, 9.275, 15.009], [7.074, 5.351, 5.132], [8.817, 5.601, 8.703], [5.133, 2.444, 13.202], [9.993, 3.36, 5.894], [0.449, 4.84, 9.942], [2.133, 1.273, 11.11], [3.708, 4.437, 5.607], [0.617, 10.055, 9.494], [3.584, 1.677, 6.215], [0.904, 5.367, 15.762], [7.146, 3.866, 5.8], [2.989, 4.675, 9.99], [3.197, 9.824, 10.114], [8.456, 9.938, 9.606], [7.114, 10.125, 10.454], [5.812, 2.971, 5.57], [2.273, 8.452, 17.462], [0.687, 6.711, 23.815], [7.69, 6.71, 23.808], [4.19, 0.092, 22.338], [5.939, 2.756, 23.438], [7.69, 0.094, 22.339], [5.939, 4.227, 22.045], [9.442, 6.755, 21.852], [9.439, 2.756, 23.445], [2.301, 5.796, 18.038], [2.22, 7.018, 16.034], [0.471, 8.255, 20.015], [7.453, 4.457, 18.429], [5.941, 6.754, 21.852], [9.44, 4.227, 22.054], [0.899, 4.316, 18.608], [0.669, 5.544, 20.214], [2.777, 3.328, 18.707], [0.67, 9.426, 18.45], [7.69, 5.342, 22.335], [7.686, 3.904, 23.865], [4.744, 1.386, 17.615], [0.69, 5.344, 22.341], [4.054, 10.001, 17.799], [7.706, 5.041, 16.328], [9.801, 0.32, 17.939], [9.502, 6.859, 19.73], [2.292, 1.647, 19.764], [0.572, 8.032, 15.123], [5.957, 5.964, 18.094], [2.436, 1.507, 21.855], [2.438, 9.48, 22.054], [9.394, 1.428, 19.652], [8.25, 2.576, 18.439], [7.542, 0.548, 15.559], [0.688, 0.094, 22.341], [5.941, 1.504, 21.855], [4.294, 4.684, 18.012], [2.436, 6.758, 21.857], [0.102, 0.173, 14.446], [4.19, 5.342, 22.336], [3.394, 10.44, 15.868], [4.191, 6.709, 23.811], [10.044, 7.787, 17.754], [9.438, 9.478, 22.049], [4.19, 3.902, 23.863], [4.153, 0.651, 20.113], [5.94, 9.476, 22.048], [5.937, 1.377, 19.394], [3.956, 6.046, 16.271], [7.874, 7.98, 19.59], [0.689, 1.461, 23.816], [5.754, 3.436, 19.055], [7.051, 9.273, 15.054], [2.439, 2.756, 23.441], [5.207, 8.81, 16.189], [7.688, 9.152, 23.866], [0.686, 9.154, 23.866], [0.654, 0.309, 20.204], [2.4, 3.199, 15.349], [6.425, 8.019, 18.373], [2.438, 8.006, 23.442], [4.19, 9.151, 23.865], [0.69, 3.904, 23.868], [2.229, 0.326, 18.286], [7.69, 1.461, 23.814], [3.988, 5.53, 20.08], [4.189, 1.46, 23.81], [2.44, 4.228, 22.052], [9.439, 1.507, 21.858], [5.94, 8.004, 23.438], [9.438, 8.005, 23.438], [7.674, 0.593, 20.231], [7.543, 7.924, 16.579], [6.088, 10.015, 18.446], [9.195, 6.613, 12.313], [7.149, 6.86, 12.052], [4.162, 2.056, 15.531], [4.456, 8.246, 19.014], [4.155, 0.803, 12.205], [0.835, 1.976, 12.936], [5.784, 5.597, 15.274], [6.958, 8.913, 11.528], [0.339, 3.12, 17.039], [9.255, 6.567, 16.241], [1.434, 6.347, 11.75], [7.365, 3.464, 11.991], [9.43, 1.427, 16.029], [2.775, 7.124, 19.696], [0.303, 8.671, 12.518], [8.003, 5.288, 20.132], [9.615, 1.943, 11.687], [2.868, 1.022, 13.632], [3.214, 8.05, 14.571]]}, "structure_after_r2SCAN": {"cell_angstrom": [10.5, 10.5, 29.0], "elements": "Si Si Si Si O Si O O O O O O O O Si O Si O O O O Si Si O Si O Si Si O Si O Si O O Si O O Si Si O Si O O O Si O Si O O O O O O O O Si O O O Si O O O O O O Si O O O Si O O O O Hf Hf Hf O O Hf O Hf O Hf O O Hf O O Hf Hf O O Hf Hf O O Hf Hf O O O O Hf O O Hf O Hf O O Hf O O O O O O O Hf O O O O Hf Hf O O O O O Hf Hf O O O O O O O O Hf Hf O O O O Po Dy O Po Dy Dy O O Po O O Dy Po O O O O O", "tags": "1011010101001010100110011001000000101001000111001101111100101101010111101222222221111221111221211111112211122121212122121112112122111222121222221111111111111111111111", "positions_angstrom": [[5.696, 3.643, 12.139], [0.029, 0.477, 6.123], [0.588, 3.918, 15.25], [1.92, 0.468, 9.744], [0.359, 4.674, 5.484], [8.182, 2.373, 11.107], [9.82, 3.483, 7.506], [4.887, 4.037, 16.053], [0.684, 6.24, 7.693], [7.153, 1.05, 11.177], [0.181, 1.954, 5.471], [3.672, 9.9, 7.775], [10.268, 7.448, 9.97], [10.15, 7.222, 5.495], [4.384, 4.097, 9.42], [7.643, 7.976, 5.572], [10.335, 6.087, 9.056], [6.54, 6.491, 7.371], [8.519, 3.264, 5.203], [5.727, 10.279, 9.506], [9.946, 3.307, 14.271], [5.299, 6.483, 8.382], [2.772, 0.63, 7.174], [6.77, 7.299, 13.696], [0.156, 7.405, 11.589], [7.267, 3.893, 7.425], [9.726, 9.904, 8.644], [10.234, 9.374, 13.78], [4.418, 3.445, 7.874], [9.18, 8.419, 5.999], [9.658, 9.838, 5.323], [4.358, 3.107, 6.304], [4.987, 6.878, 5.292], [2.139, 1.494, 8.402], [1.734, 4.961, 10.972], [1.559, 10.446, 6.331], [5.513, 5.119, 12.736], [0.732, 6.16, 6.063], [6.57, 6.749, 5.782], [4.971, 7.896, 9.14], [3.713, 6.039, 5.955], [9.44, 8.628, 7.618], [3.912, 6.239, 7.559], [4.952, 3.193, 10.68], [4.411, 9.415, 9.123], [9.185, 5.628, 17.676], [8.556, 4.02, 8.38], [9.779, 0.637, 7.567], [0.103, 3.07, 19.411], [5.007, 9.834, 13.463], [2.232, 6.563, 5.562], [1.796, 3.916, 12.128], [5.509, 5.311, 9.448], [8.625, 9.15, 13.679], [8.246, 3.059, 9.624], [4.048, 9.21, 14.695], [7.074, 5.351, 5.132], [8.817, 5.601, 8.703], [5.037, 2.496, 13.133], [9.993, 3.36, 5.894], [0.447, 4.892, 9.95], [2.089, 1.362, 11.043], [3.708, 4.437, 5.607], [0.616, 10.044, 9.474], [3.584, 1.677, 6.215], [0.644, 5.553, 15.388], [7.146, 3.866, 5.8], [3.004, 4.772, 9.907], [3.172, 9.841, 10.119], [8.44, 9.987, 9.567], [7.094, 10.129, 10.411], [5.812, 2.971, 5.57], [1.989, 8.769, 17.169], [0.276, 6.982, 23.388], [7.279, 6.982, 23.381], [3.779, 0.363, 21.91], [5.528, 3.028, 23.011], [7.278, 0.365, 21.912], [5.528, 4.498, 21.618], [9.03, 7.027, 21.425], [9.027, 3.028, 23.017], [1.873, 6.143, 17.73], [1.864, 7.238, 15.78], [0.15, 8.535, 19.621], [7.137, 4.727, 17.974], [5.529, 7.026, 21.425], [9.029, 4.499, 21.627], [0.518, 4.612, 18.223], [0.286, 5.83, 19.815], [2.4, 3.649, 18.347], [0.272, 9.693, 18.033], [7.279, 5.613, 21.908], [7.274, 4.176, 23.438], [4.186, 1.758, 17.441], [0.278, 5.615, 21.913], [3.59, 10.27, 17.625], [7.423, 5.318, 15.909], [9.368, 0.544, 17.522], [9.139, 7.13, 19.315], [1.877, 1.945, 19.348], [0.277, 8.261, 14.839], [5.662, 6.245, 17.594], [2.025, 1.779, 21.428], [2.027, 9.751, 21.627], [9.013, 1.704, 19.217], [8.051, 2.87, 17.825], [7.175, 0.768, 15.101], [0.276, 0.366, 21.914], [5.53, 1.776, 21.428], [3.96, 4.942, 17.702], [2.024, 7.03, 21.43], [-0.042, 0.414, 14.222], [3.778, 5.614, 21.909], [3.6, 10.479, 15.606], [3.78, 6.98, 23.384], [9.894, 7.922, 17.341], [9.027, 9.75, 21.622], [3.779, 4.173, 23.436], [3.695, 0.773, 19.712], [5.529, 9.748, 21.621], [5.492, 1.651, 19.069], [3.514, 6.128, 15.98], [7.561, 8.294, 19.061], [0.278, 1.733, 23.388], [5.496, 3.689, 18.7], [6.93, 9.438, 14.602], [2.028, 3.027, 23.014], [5.196, 8.458, 15.616], [7.277, 9.424, 23.438], [0.275, 9.425, 23.439], [0.246, 0.59, 19.762], [1.979, 3.205, 14.895], [6.094, 8.327, 17.844], [2.027, 8.278, 23.015], [3.779, 9.422, 23.438], [0.278, 4.176, 23.441], [1.756, 0.685, 17.807], [7.278, 1.733, 23.387], [3.631, 5.807, 19.67], [3.777, 1.731, 23.383], [2.028, 4.5, 21.625], [9.027, 1.779, 21.431], [5.528, 8.276, 23.011], [9.027, 8.277, 23.011], [7.274, 0.919, 19.768], [7.545, 8.307, 16.232], [5.676, 10.335, 17.915], [9.306, 6.69, 12.27], [7.275, 6.831, 11.888], [3.883, 2.277, 15.326], [4.143, 8.461, 18.587], [4.091, 0.89, 12.1], [0.829, 2.117, 12.887], [5.448, 5.902, 15.032], [6.927, 8.821, 11.36], [0.043, 3.349, 16.68], [8.99, 6.811, 15.812], [1.511, 6.494, 11.62], [7.306, 3.467, 11.967], [8.942, 1.815, 15.75], [2.416, 7.42, 19.331], [0.326, 8.869, 12.277], [7.644, 5.564, 19.684], [9.604, 1.964, 11.603], [2.792, 1.04, 13.495], [2.925, 8.163, 14.282]]}, "notes_on_the_results": {"known_limit": "Where our DFT code holds a lanthanide's 4f shell in the core, it uses pslibrary's PAW files with an added f projector. That projector was set by agreement with VASP, so a repeat in VASP isn't wholly independent. "}, "run_times": ["melt and quench of 2 cells with the learned potential PET-MAD, 64 runs (166 atoms): 2,064 to 7,037 s each on 4 vCPUs (AMD EPYC, Intel Xeon).", "r²SCAN relaxation in our DFT code, 128 runs (166 atoms): 518 to 2,985 s each on 16 vCPUs (AMD EPYC, Intel Xeon).", "HSE06 single point in our DFT code, 4 runs (166 atoms): 875 to 1,582 s each on 16 vCPUs (AMD EPYC, Intel Xeon)."]}